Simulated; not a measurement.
{"formula": "YScRuIr", "space_group": "F-43m", "property": "relaxed structure and formation energy", "method": {"name": "r²SCAN", "program": "our DFT code", "known_error": "On alloys and other crystals with few anions or none in our tests, it missed measured formation enthalpies by 0.05 eV per atom and volumes by 1.5% on average. Its competing phases and elements may have used any of our builds. Put on one zero, their energies agreed within 0.13 meV per atom in nine of ten, but about one magnetic run in fifty ended in another state."}, "notes": ["A learned potential took the relaxation's first steps, and DFT finished it. No distortion of lower symmetry was looked for, except any that an order of spins or orbitals brings, so the crystal may be unstable against one.", "The values with spin–orbit coupling rest on a further run, with no atom moved. All the others leave it out. In our tests on six compounds, our DFT code and VASP differed by 0.01 eV per atom on average in the coupling's effect on the formation energy.", "The hull is built from a list of measured and predicted phases of these elements, in the same method. Most of those were relaxed by a learned potential and then loosely by DFT, which in a few left the potential's cell as it was.", "In our tests the cohesive energies of 22 transition metals missed by 0.4 eV per atom on average, and a compound carries its elements' errors in proportion.", "The states at the Fermi level are averaged over about 0.1 eV.", "Our list of phases has no other structure of this formula, so none was compared."], "values": {"formation_energy_eV_per_atom": -0.714, "energy_above_hull_meV_per_atom": 58, "cohesive_energy_eV_per_atom": 6.11, "band_gap_eV": 0.0, "states_at_fermi_level_per_eV_per_atom": 0.44, "unenhanced_sommerfeld_coefficient_mJ_per_K2_per_mol_of_atoms": 1.03, "density_g_per_cm3": 9.85, "volume_Å3_per_atom": 18.01, "magnetic_order": "none", "formation_energy_with_spin_orbit_eV_per_atom": -0.703, "band_gap_with_spin_orbit_eV": 0.0, "states_at_fermi_level_with_spin_orbit_per_eV_per_atom": 0.44, "dimensions_of_bonding": 3, "is_polar": false, "nearest_neighbours_Å": {"Sc–Ru": 2.86, "Y–Ir": 2.86, "Y–Ru": 2.86}, "neighbours": {"Y": "4 Ru at 2.86 Å, 4 Ir at 2.86 Å and 6 Sc at 3.30 Å", "Sc": "4 Ru at 2.86 Å, 4 Ir at 2.86 Å and 6 Y at 3.30 Å", "Ru": "4 Y at 2.86 Å, 4 Sc at 2.86 Å and 6 Ir at 3.30 Å", "Ir": "4 Y at 2.86 Å, 4 Sc at 2.86 Å and 6 Ru at 3.30 Å"}, "lowest_mixture_of_other_formulas": [{"formula": "Y5Ir3", "space_group": "P4/ncc", "share_of_atoms": 0.286, "formation_energy_eV_per_atom": -0.832, "structure_is_from": "the Materials Project"}, {"formula": "Sc2RuIr", "space_group": "Fm-3m", "share_of_atoms": 0.286, "formation_energy_eV_per_atom": -0.895, "structure_is_from": "the Materials Project"}, {"formula": "YRu2", "space_group": "P6_3/mmc", "share_of_atoms": 0.214, "formation_energy_eV_per_atom": -0.314, "structure_is_from": "the Materials Project"}, {"formula": "Sc3RuIr2", "space_group": "P-3m1", "share_of_atoms": 0.214, "formation_energy_eV_per_atom": -0.985, "structure_is_from": "Alexandria"}], "energy_above_that_mixture_meV_per_atom": 58}, "structure": {"cell": {"a": 6.605}, "sites": [["Y", "4a", 0, 0, 0], ["Sc", "4b", 0.5, 0.5, 0.5], ["Ru", "4c", 0.25, 0.25, 0.25], ["Ir", "4d", 0.75, 0.75, 0.75]], "relaxed_in": "r²SCAN", "before_relaxation": {"source": "a calculated one from the Alexandria database", "space_group": "F-43m", "cell": {"a": 6.644}, "sites": [["Y", "4a", 0, 0, 0], ["Sc", "4b", 0.5, 0.5, 0.5], ["Ru", "4c", 0.25, 0.25, 0.25], ["Ir", "4d", 0.75, 0.75, 0.75]]}}, "notes_on_the_results": {"notes": ["The formation energy is relative to hcp Y (ferromagnetic in r²SCAN, unlike the real metal; the moments lower that metal by about 40 meV per Y atom), hcp Sc (ferromagnetic in r²SCAN, unlike the real metal; the moments lower that metal by about 40 meV per Sc atom), hcp Ru and fcc Ir.", "No lower state came from starting with parallel or opposed spins."]}, "run_times": {"relaxation_and_ground_state": ["The learned potential PET-MAD, first guess at the structure, which DFT may not use (4 atoms): 16 s on 4 vCPUs (AMD EPYC).", "Our DFT code, r²SCAN single point, 8 runs: from 5 s (4 atoms, 432 k-points, light settings) to 19 s (8 atoms, 216 k-points, spin-polarised, light settings) on 4 vCPUs (AMD EPYC), summing to 77 s.", "Our DFT code, r²SCAN relaxation, 2 runs (4 atoms, 4 steps): 7 s (8×8×8 k-mesh) and 13 s (14×14×14 k-mesh) on 4 vCPUs (AMD EPYC).", "Our DFT code, r²SCAN single point with band energies (4 atoms, 9×9×9 k-mesh, bands at 108 k-points): 15 s on 4 vCPUs (AMD EPYC).", "Our DFT code, r²SCAN single point with density of states (4 atoms, 12×12×12 k-mesh): 11 s on 4 vCPUs (AMD EPYC).", "Our DFT code, r²SCAN+SOC single point with density of states (4 atoms, 12×12×12 k-mesh): 11 s on 16 vCPUs (AMD EPYC).", "Together these used 12 vCPU-minutes."]}}